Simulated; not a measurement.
{"formula": "CaMg2Bi2", "space_group": "P-3m1", "property": "point defect", "of": {"defect": "Pm on Ca's site"}, "method": {"name": "r²SCAN+rVV10 supercell at one k-point, searched from several starting structures in PBEsol, corrected for its size, and set against HSE06's band edges, with the 4f electrons of Pm held in the core, as many as Pm³⁺ has", "program": "VASP 6.6.1, with our DFT code for the band edges and the permittivity, and pydefect 0.10.1 for the correction", "known_error": "This sort of defect wasn't checked systematically, but donors' levels deeper than 0.1 eV were 0.4 eV from measured ones on average, and anion vacancies' 0.6 eV; any level at which the 4f shell of Pm gains or loses an electron is missing, and so is any charge that needs one; formation energies were 0.5 eV off for Schottky and Frenkel pairs, nearly all in halides, and a like calculation of neutral oxygen vacancies was 0.8 eV off."}, "notes": ["Charges from +1 to −1 were calculated, in a supercell of 50 atoms whose images lie 11.2 Å apart. There, at one mean-value k-point, away from Γ, VASP relaxed eight defect structures with PBEsol, and then, with r²SCAN+rVV10, the best at each charge that the defect held. A relaxation stops, often at its first step in the second functional, once it is predicted to gain under 4 meV more in the first or 8 meV in the second, and that gain is counted. One that runs out of steps may have up to 50 meV left. The size correction (after Kumagai and Oba) uses a static permittivity of 16.1 to 18.0 by axis.", "Only the nearest neighbours are listed, so longer bonds may be left out.", "The remaining notes are on the crystal's structure and ground state.", "The ground state's two gaps alone don't show whether spin–orbit coupling has inverted the bands.", "Without spin–orbit coupling, the gap in r²SCAN+rVV10 of a compound of Pb, Bi or Po can be far wider than the real one, as it is in PbTe and Bi₂Te₃.", "With spin–orbit coupling a gap in r²SCAN+rVV10 is usually too narrow, unless the bands are inverted, so it needn't be nearer the real one than the gap without."], "caution": "Some of these results are doubtful; see the notes after them.", "values": {"host_band_gap_eV": 1.12, "stable_charges": [1, 0], "further_charges_may_be_stable": true, "transition_levels": [{"charges": "+1/0", "above_valence_band_eV": 0.94, "below_conduction_band_eV": 0.18}], "formation_energy_with_fermi_level_at_valence_band_top_eV": {"+1": -0.44, "0": 0.49}, "formation_energy_with_fermi_level_in_mid_gap_eV": 0.11, "growth_for_these_energies": {"favours_the_defect": "most", "chemical_potentials_from_elements_at_0_K_eV": {"Pm": -1.63, "Ca": -1.94}, "in_equilibrium_with": ["elemental Mg", "solid Mg₃Bi₂ from the Materials Project", "solid PmBi (structure by analogy)"]}, "unpaired_electrons_outside_4f_shells": {"+1": 0, "0": 1}}, "structure": {"cell": {"a": 4.735, "c": 7.652}, "sites": [["Ca", "1a", 0, 0, 0], ["Mg", "2d", "1/3", "2/3", 0.3715], ["Bi", "2d", "1/3", "2/3", 0.7591]], "relaxed_in": "r²SCAN+rVV10", "starting_structure": "a measured one from the Crystallography Open Database"}, "ground_state": {"method": "r²SCAN+rVV10", "program": "our DFT code", "energy_above_hull_meV_per_atom": 0, "magnetic_order": "none"}, "notes_on_the_results": {"notes": ["Aligned by the mean electrostatic potential, HSE06's valence-band top lies 0.13 eV below r²SCAN+rVV10's, and its conduction-band bottom 0.01 eV below r²SCAN+rVV10's, whose gap is 1.00 eV with the supercell's settings. These values leave out spin–orbit coupling, which narrows the ground state's gap by 0.58 eV. Unless it is said below, a deep level stays put while those edges move, so its depth changes by that edge's shift.", "At a charge of 0 the electron has a wide orbital made of the band's own states, so that electron's energy is counted from the conduction-band bottom, and moves with it from r²SCAN to HSE06.", "At a charge of +1, it has 6 Bi at 3.27 Å and 6 Mg at 3.96 Å, where Ca had 6 Bi at 3.30 Å and 6 Mg at 3.94 Å. At a charge of 0, with one unpaired electron and 48% of the atoms' spin on one Pm, it has 6 Bi at 3.29 Å and 6 Mg at 3.93 to 3.96 Å, where Ca had 6 Bi at 3.30 Å and 6 Mg at 3.94 Å.", "The following capture's numbers are only for information, and aren't settled, since a carrier has a wide orbital, which so small a cell confines. At a charge of 0 the defect can capture a hole from the valence-band top, which frees 0.94 eV. The atoms then move, by 0.9 amu^½ Å in mass-weighted distance, and give 0.06 eV to phonons, so the emission peaks at 0.88 eV. Of that relaxation, 0.04 eV is the correction for the cell's size, mostly for the ions' polarisation beyond it. The motion and its forces are only those within the cell. They relax too little within the cell for the phonons' energy to be told from noise, but by a classical estimate the band is 0.13 eV wide at half its height at 300 K. As it came, that energy is 22 meV, for a Huang–Rhys factor of 2.7, which is only for information. The two states' parabolas cross 3.3 eV up, which is the classical barrier to capture without light. Any error in HSE06's gap passes into these energies.", "The 4f electrons of Pm are held in the core, so any band edge, level or trapping that they would bring is left out. At a charge of −1 the extra electrons spread widely from each of the search's usual starting structures that settled in PBEsol, whose conduction band lies too low. So four distorted starting structures were relaxed again at a k-point where that band lies 0.36 eV higher. None gave a settled structure with those electrons localised in the gap. A DX centre isn't ruled out.", "With the Fermi level less than 0.44 eV above the valence-band top its energy is below zero, so it would form until it had pushed the Fermi level back."]}, "run_times": {"this_property": ["Our DFT code, r²SCAN single point, 2 runs (5 atoms): 6 s (75 k-points) and 9 s (288 k-points) on 4 vCPUs (Intel Xeon).", "Our DFT code, r²SCAN single point with band energies, 3 runs (5 atoms): from 6 s (75 k-points, bands at 25 k-points) to 10 s (75 k-points, bands at 68 k-points) on 4 vCPUs, summing to 22 s.", "Our DFT code, HSE06 single point (5 atoms, 144 k-points): 21 s on 16 vCPUs (AMD EPYC).", "Our DFT code, r²SCAN DFPT Γ-point phonons, permittivity and Born charges with their ground state (5 atoms, 196 k-points, further k-points of its own for the field's response): 39 s on 16 vCPUs (AMD EPYC).", "pydefect, finite-size charge corrections, 9 runs: 2 to 5 s each on 4 vCPUs, summing to 27 s.", "Its runs, timed or not, include those on the perfect crystal, and any on an element, but not those behind its hull of competing phases."]}}